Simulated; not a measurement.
{"formula": "CuMn5O12", "space_group": "C2/m", "property": "Bader charges", "method": {"name": "r²SCAN+U+rVV10 (U = 3 eV on Cu and 1.7 eV on Mn), with Bader's analysis of the density", "program": "our DFT code", "known_error": "In our tests on over 100 crystals, our DFT code's and VASP's mean charges of an element differed by 0.01 e in the median, and by about 0.3 e at most, in perchlorates, where our DFT code's match a calculation with all the electrons."}, "notes": ["Sites are numbered by element in the order of the structure's list, and are given only where an element's atoms differ by 0.05 e or more.", "A Bader charge is not an oxidation state: in a salt it's usually smaller, and in an alloy it also counts how the atoms share the space.", "Our own script averages the atoms' charges, and gives any maximum of the density on a bond between two like atoms of a non-metal or metalloid to those atoms.", "The remaining notes are on the crystal's structure and ground state.", "In our tests on ten oxides and oxychlorides of divalent Cu, the gap in r²SCAN with a U missed measured ones by 0.4 eV on average, and was from 1.0 too narrow to 0.4 too wide.", "r²SCAN+U+rVV10 can choose the wrong magnetic order, or give one to a crystal that really has none.", "Where Cu is beyond divalent, the gap and the moments can be false: r²SCAN with a U gave both to LaCuO₃, whose films are paramagnetic metals (Wang et al., arXiv:2504.07369, 2025)."], "caution": "The crystal's structure or ground state is in some doubt; see the notes after the results.", "structure": {"cell": {"a": 4.944, "b": 8.629, "c": 8.902, "beta": 80.04}, "sites": [["Cu", "2a", 0, 0, 0], ["Mn", "2d", 0, 0.5, 0.5], ["Mn", "4g", 0, 0.3314, 0], ["Mn", "4h", 0, 0.1665, 0.5], ["O", "4i", 0.1326, 0, 0.6076], ["O", "4i", 0.2926, 0, 0.1057], ["O", "8j", 0.1327, 0.3335, 0.6078], ["O", "8j", 0.2071, 0.1712, 0.8897]], "relaxed_in": "r²SCAN+U+rVV10 (U = 3 eV on Cu and 1.7 eV on Mn)", "starting_structure": "a calculated one from the Alexandria database"}, "values": {"mean_charges_e": {"Cu": 1.44, "Mn": 1.99, "O": -0.95}, "charges_of_unlike_sites_e": {"O1": -0.99, "O2": -0.9, "O3": -1.0, "O4": -0.91}, "mean_basin_volumes_Å3": {"Cu": 7.3, "Mn": 6.8, "O": 12.2}}, "ground_state": {"method": "r²SCAN+U+rVV10", "program": "our DFT code", "energy_above_hull_meV_per_atom": 150, "magnetic_order": "ferrimagnetic", "kind_of_order_is_decided_in_this_method": false}, "notes_on_the_results": {"notes": ["The remaining notes are on the crystal's structure and ground state.", "The magnetic order is undecided, since the lowest states are too close to rank with confidence."]}, "run_times": {"this_property": ["Our DFT code, r²SCAN+U+rVV10 single point with Bader charges (18 atoms, 240 k-points, spin-polarised): 64 s on 16 vCPUs (AMD EPYC)."]}}